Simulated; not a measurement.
{"formula": "PdPt5Ga2", "space_group": "Pbam", "property": "relaxed structure and formation energy", "method": {"name": "r²SCAN", "program": "our DFT code", "known_error": "On alloys and other crystals with few anions or none in our tests, it missed measured formation enthalpies by 0.05 eV per atom and volumes by 1.5% on average. Its competing phases and elements may have used any of our builds. Put on one zero, their energies agreed within 0.13 meV per atom in nine of ten, but about one magnetic run in fifty ended in another state."}, "notes": ["A learned potential took the relaxation's first steps, and DFT finished it. No distortion of lower symmetry was looked for, except any that an order of spins or orbitals brings, so the crystal may be unstable against one.", "The values with spin–orbit coupling rest on a further run, with no atom moved. All the others leave it out. In our tests on six compounds, our DFT code and VASP differed by 0.01 eV per atom on average in the coupling's effect on the formation energy.", "The hull is built from a list of measured and predicted phases of these elements, in the same method. Most of those were relaxed by a learned potential and then loosely by DFT, which in a few left the potential's cell as it was.", "In our tests the cohesive energies of 22 transition metals missed by 0.4 eV per atom on average, and a compound carries its elements' errors in proportion.", "The states at the Fermi level are averaged over about 0.1 eV.", "A label such as Pt1 counts that element's sites, in the structure's order.", "The formation energy is relative to fcc Pd (ferromagnetic in r²SCAN, unlike the real metal; the moments lower that metal by about 10 meV per Pd atom), fcc Pt and α-Ga.", "Our list of phases has no other structure of this formula, so none was compared."], "structure": {"cell": {"a": 5.511, "b": 11.029, "c": 3.916}, "sites": [["Pd", "2a", 0, 0, 0], ["Pt", "2c", 0, 0.5, 0], ["Pt", "4g", 0.0048, 0.2511, 0], ["Pt", "4h", 0.2498, 0.6255, 0.5], ["Ga", "4h", 0.2469, 0.8763, 0.5]], "relaxed_in": "r²SCAN", "before_relaxation": {"source": "a calculated one from the Alexandria database", "space_group": "Pbam", "cell": {"a": 5.563, "b": 11.124, "c": 3.956}, "sites": [["Pd", "2a", 0, 0, 0], ["Pt", "2c", 0, 0.5, 0], ["Pt", "4g", 0.0069, 0.2513, 0], ["Pt", "4h", 0.2487, 0.6255, 0.5], ["Ga", "4h", 0.2458, 0.8762, 0.5]]}}, "values": {"formation_energy_eV_per_atom": -0.458, "energy_above_hull_meV_per_atom": 27, "cohesive_energy_eV_per_atom": 5.23, "band_gap_eV": 0.0, "states_at_fermi_level_per_eV_per_atom": 0.79, "unenhanced_sommerfeld_coefficient_mJ_per_K2_per_mol_of_atoms": 1.86, "density_g_per_cm3": 17.04, "volume_Å3_per_atom": 14.87, "magnetic_order": "none", "formation_energy_with_spin_orbit_eV_per_atom": -0.436, "band_gap_with_spin_orbit_eV": 0.0, "states_at_fermi_level_with_spin_orbit_per_eV_per_atom": 0.65, "dimensions_of_bonding": 3, "is_polar": false, "nearest_neighbours_Å": {"Pt–Ga": 2.74, "Pd–Ga": 2.75, "Pt–Pt": 2.75}, "neighbours": {"Pd": "4 Ga at 2.75 Å and 8 Pt (2 at 2.76 and 6 at 2.77 Å) [cuboctahedron]", "Pt1": "6 Pt (2 at 2.75 and 4 at 2.76 Å), 2 Pd at 2.76 Å and 4 Ga at 2.76 Å [cuboctahedron]", "Pt2": "7 Pt (3 at 2.75, 2 at 2.76 and 2 at 2.77 Å), 4 Ga (2 at 2.76 and 2 at 2.78 Å) and 1 Pd at 2.77 Å [cuboctahedron]", "Pt3": "4 Ga (1 at 2.74, 1 at 2.75 and 2 at 2.77 Å), 6 Pt (2 at 2.75, 2 at 2.76 and 2 at 2.77 Å) and 2 Pd at 2.77 Å [cuboctahedron]", "Ga": "10 Pt at 2.74 to 2.78 Å and 2 Pd at 2.75 Å [cuboctahedron]"}, "shortest_distances_of_other_pairs_Å": {"Ga–Ga": 3.85, "Pd–Pd": 3.92}, "lowest_mixture_of_other_formulas": [{"formula": "Pt3Ga", "space_group": "P4/mbm", "share_of_atoms": 0.818, "formation_energy_eV_per_atom": -0.48, "structure_is_from": "the Materials Project"}, {"formula": "Pd13Ga5", "space_group": "C2/m", "share_of_atoms": 0.164, "formation_energy_eV_per_atom": -0.558, "structure_is_from": "the Materials Project"}, {"formula": "Pd3Pt5", "space_group": "R-3m", "share_of_atoms": 0.018, "formation_energy_eV_per_atom": -0.036, "structure_is_from": "Alexandria"}], "energy_above_that_mixture_meV_per_atom": 27}, "notes_on_the_results": {"notes": ["The relaxed crystal is itself among the listed phases, one from Alexandria.", "No lower state came from starting with parallel or opposed spins."]}, "run_times": {"relaxation_and_ground_state": ["The learned potential PET-MAD, first guess at the structure, which DFT may not use (16 atoms): 12 s on 4 vCPUs (AMD EPYC).", "Our DFT code, r²SCAN single point, 5 runs (16 atoms): from 28 s (140 k-points, light settings) to 47 s (32 k-points, spin-polarised) on 4 vCPUs (Intel Xeon), summing to 2.9 min.", "Our DFT code, r²SCAN single point, 9 runs: from 9 s (16 atoms, 140 k-points, spin-polarised, light settings) to 85 s (32 atoms, 84 k-points, spin-polarised, light settings) on 16 vCPUs (Intel Xeon), summing to 5.9 min.", "Our DFT code, r²SCAN relaxation, 2 runs (16 atoms): 27 s (378 k-points, 4 steps) and 33 s (180 k-points, 6 steps) on 16 vCPUs (Intel Xeon).", "Our DFT code, r²SCAN single point with band energies (16 atoms, 180 k-points, bands at 179 k-points): 31 s on 16 vCPUs (Intel Xeon).", "Our DFT code, r²SCAN single point with density of states (16 atoms, 108 k-points, 864-point k-mesh for the density of states): 16 s on 16 vCPUs (Intel Xeon).", "Our DFT code, r²SCAN+SOC single point with density of states (16 atoms, 108 k-points, 864-point k-mesh for the density of states): 2.2 min on 16 vCPUs (Intel Xeon).", "Together these used 2.9 vCPU-hours."]}}